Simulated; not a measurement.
{"formula": "Bi2Si2O7", "space_group": "C2/m", "property": "point defect", "of": {"defect": "P on Si's site"}, "method": {"name": "HSE06 supercell at one k-point, with the atoms held where r²SCAN left them after a search in PBEsol, and corrected for its size", "program": "VASP 6.6.1, with our DFT code for the band gap and the permittivities, and pydefect 0.10.1 for the correction"}, "notes": ["Charges from +1 to −1 were calculated, in a supercell of 88 atoms whose images lie 10.8 Å apart. There, at one mean-value k-point, away from Γ, VASP relaxed twelve defect structures with PBEsol, and then, with r²SCAN, the best at each charge that the defect held. A relaxation stops, often at its first step in the second functional, once it is predicted to gain under 4 meV more in the first or 8 meV in the second, and that gain is counted. One that runs out of steps may have up to 50 meV left. The size correction (after Kumagai and Oba) uses a static permittivity of 11 to 26 by axis.", "Only the nearest neighbours are listed, so longer bonds may be left out.", "In such a compound of Bi, HSE06's gap may be too wide as well as too narrow, and the levels' depths err with it.", "The remaining notes are on the crystal's structure and ground state.", "With spin–orbit coupling a gap in r²SCAN is usually too narrow, so it needn't be nearer the real one than the gap without."], "caution": "Some of these results are doubtful; see the notes after them.", "structure": {"cell": {"a": 7.093, "b": 9.271, "c": 4.714, "beta": 99.98}, "sites": [["Bi", "4g", 0, 0.306, 0], ["Si", "4i", 0.2185, 0, 0.4285], ["O", "2c", 0, 0, 0.5], ["O", "4i", 0.3692, 0, 0.7355], ["O", "8j", 0.2503, 0.1455, 0.251]], "relaxed_in": "r²SCAN", "starting_structure": "a calculated one, made by putting other elements into a structure from the Materials Project or the Crystallography Open Database and relaxing it with the learned potential PET-OMat"}, "values": {"host_band_gap_eV": 3.48, "stable_charges": [1, 0], "further_charges_may_be_stable": true, "transition_levels": [{"charges": "+1/0", "above_valence_band_eV": null, "below_conduction_band_eV": null}]}, "ground_state": {"method": "r²SCAN", "program": "our DFT code", "energy_above_hull_meV_per_atom": 53, "magnetic_order": "none"}, "notes_on_the_results": {"notes": ["VASP then ran HSE06 on two of the defect's structures and on the perfect cell, with the atoms held. Those are the states that were stable in r²SCAN or might become so, and the hybrid hasn't tested any other charge. The valence-band top is the perfect cell's highest level, moved by r²SCAN's step from its k-point to the true top, and the gap of 3.5 eV is HSE06's by our DFT code. These values leave out spin–orbit coupling, which narrows the ground state's gap by 0.46 eV.", "As the Fermi level rises through the gap, the defect's charge goes from +1 to 0. (+1/0) isn't settled: at a charge of 0, the study in r²SCAN, with self-interaction taken out, traps its electron, and the hybrid binds it less than that study does, and by under 0.6 eV if at all, on a structure from that study. It isn't known whether the defect can turn negative.", "Counting from the valence-band top, the study from r²SCAN's energies, in the same gap, has (+1/0) at 2.73 eV. That study's energy at a charge of 0 isn't plain r²SCAN's, whose self-interaction tends to spread a carrier. The trapped electron's energy is taken from its orbital, as calculated in the same structure without that carrier.", "At a charge of +1, it has 4 O at 1.52 to 1.57 Å, where Si had 4 O at 1.63 Å.", "With self-interaction taken out, the study in r²SCAN traps an electron 0.75 eV from the conduction-band bottom, at a charge of 0. Methods can differ by half an eV or more on such a carrier, even on one structure.", "These further numbers aren't settled. A state at a charge of 0 isn't counted, since a carrier is bound less than in r²SCAN with its self-interaction taken out. If it is counted, then by HSE06's own states, at +1 and 0, (+1/0) lies 0.23 eV below the conduction-band bottom.", "No starting structure put a second electron into the first one's distortion, so a state with two may lie lower than any here, which would deepen its level or add one.", "The remaining notes are on the crystal's structure and ground state.", "Without spin–orbit coupling, a wide gap in r²SCAN of an oxide of Bi is typically within about 10% of the measured edge of absorption."], "on_the_method": {"known_error": "Twenty donors' levels were 0.13 eV from measured ones on average, but the eight deeper than 0.1 eV were 0.3 off and the worst 1.2."}}, "run_times": {"this_property": ["Our DFT code, r²SCAN single point (11 atoms, 75 k-points): 6 s on 4 vCPUs (Intel Xeon 6975P-C).", "Our DFT code, HSE06 single point with band energies (11 atoms, 75 k-points, bands at 2 k-points): 27 s on 16 vCPUs (AMD EPYC).", "Our DFT code, r²SCAN single point with band energies (11 atoms, 128 k-points, bands at 4 k-points): 7 s on 4 vCPUs (Intel Xeon 6975P-C).", "Our DFT code, r²SCAN DFPT Γ-point phonons, permittivity and Born charges with their ground state (11 atoms, 96 k-points, further k-points of its own for the field's response): 25 s on 16 vCPUs (AMD EPYC).", "pydefect, finite-size charge corrections, 19 runs: 2 to 3 s each on 4 vCPUs, summing to 42 s.", "Its runs, timed or not, include those on the perfect crystal, and the semilocal search for the defect's structures."]}}